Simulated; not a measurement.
{"material": "amorphous SiO₂/largely crystalline HfO₂ with an oxide layer of 75% Tb and 25% Ti", "family": "dipole layers between amorphous silica and largely crystalline hafnia", "design": {"dopant": "Ti", "codopant": "Tb", "share": 75}, "added_cations_1e14_per_cm2": {"Tb": 5.44, "Ti": 1.81}, "method": "Learned potentials made this structure. NEP89 quenched the two films, and PET-MAD relaxed them, and then, with every mass set to 25 u, melted the middle of the stack at 5000 K, held it at 3200 K for 4.5 ps, cooled it to 1400 K in 9 ps and then to 100 K, and relaxed it. r²SCAN in our DFT code at 500 eV (PAW, Γ point, dipole correction) then relaxed it for up to 12 steps, towards 0.12 eV/Å. Atoms tagged 0 stayed where the potentials put them, and those tagged 2 moved as one body. The undoped stacks' and crystalline oxides' values were calculated beforehand in our DFT code, with the same PAW files. A threshold shift is the vacuum step of a blank, which is the same stack with a layer of HfO₂, less this stack's. The learned potential is poor for open 4f shells, so it melted Y in place of Tb, and only the DFT relaxation tells the two apart. There Tb is trivalent, with its 4f electrons held in the core, so their levels are left out of the gap.", "check_against_measurements": "This method missed its check: for six elements, differences between mean shifts were 0.32 V off, where 0.25 was allowed and predicting no change gives 0.44. That supports a large change's direction, and not its size. The other quantities are unchecked. No measured shift was compared for Tb. Measured with Ti alone, in other stacks: about +0.25 V for 1 nm of its oxide (Maeng et al., Applied Physics Letters 96, 082905, 2010).", "limits": "There is no silicon channel, gate metal or fixed charge, and the layer was put at the interface by hand. The potentials have no explicit long-range electrostatics. PET-MAD's energies favour large dipoles more than r²SCAN's do, so it probably exaggerates differences between layers. The slab's free faces can set its gap. The melt's height is fixed by an assumed volume for each oxide, which the added thickness mostly repeats.", "note": "This is one small glass. Its step scatters from glass to glass by 0.6 to 1.2 V, depending on the layer, so only the mean of many is a prediction. A state's shares are as our DFT code divides it among the atoms, and another division would give other shares.", "caution": "Some of these results are doubtful; see the notes after them.", "zero_of_the_shifts": "The blank only adds HfO₂ to HfO₂, which should shift nothing, yet its vacuum step lies 0.26 ± 0.05 V from that of the stack with no layer, for an unknown cause. So the zero of these shifts is unsure by about that much, and those from the blank were mostly more negative than the measured ones. This layer's mean shift is negative from the blank and positive from the stack with no layer, so the calculation doesn't show which way it moves a threshold.", "threshold_shift_of_all_cells_V": {"mean": -0.257, "standard_error": 0.068, "cells": 128, "mean_from_the_stack_with_no_layer": 0.008}, "r2SCAN": {"vacuum_step_hafnia_less_silica_eV": -0.975, "slab_gap_eV": 3.669, "highest_filled_state_shares": {"O": 0.94, "Si": 0.0, "Hf": 0.04, "Tb": 0.01, "Ti": 0.0}, "lowest_empty_state_shares": {"O": 0.24, "Si": 0.0, "Hf": 0.06, "Tb": 0.04, "Ti": 0.66}, "threshold_shift_V": 0.428, "largest_force_left_eV_per_angstrom": 0.071, "dopants": {"Tb": {"effective_coordination_number": 5.2, "oxygen_bond_angstrom": 2.286, "share_of_its_oxygens_on_Si": 0.4, "share_of_its_oxygens_on_Hf": 0.73}, "Ti": {"effective_coordination_number": 4.42, "oxygen_bond_angstrom": 1.867, "share_of_its_oxygens_on_Si": 0.33, "share_of_its_oxygens_on_Hf": 0.67}}, "Si_O_Si_bridges": 40, "oxygens_on_one_Si": 16, "O_O_bonds": 0}, "structure_from_the_learned_potentials": {"cell_angstrom": [10.5, 10.5, 29.0], "elements": "O O Si Si O O O O O Si O O O Si Si Si O O Si O Si O O Si O Si O Si O O O O O O O Si Si O Si O Si Si Si O O O Si Si O Si O O O O Si O O Si O O O O O O Si O O O O O Si O Hf O O O O Hf Hf Hf O O O O O Hf O Hf O Hf O O O O Hf Hf O O Hf O O O Hf Hf Hf O O O O Hf O O Hf O O Hf Hf O O O O O O O O Hf O Hf O O O O Hf O O O Hf Hf O Hf O O Hf O O O O Tb Tb O O O Tb Ti O O Tb O O O Tb O O Tb Ti", "tags": "010111000101001111101011001110110110000000100001010000011011101101010011221212221111212121112222121211121222112221121122122111121112122122211212111111111111111111111", "positions_angstrom": [[4.548, 9.423, 6.256], [9.823, 3.442, 9.354], [1.286, 8.733, 8.865], [0.434, 2.311, 9.785], [2.625, 1.682, 13.109], [3.709, 0.107, 10.285], [8.358, 1.677, 8.426], [8.595, 7.397, 7.719], [8.01, 4.345, 7.531], [4.439, 6.487, 10.242], [7.079, 8.586, 5.766], [10.214, 1.133, 10.713], [4.397, 6.359, 8.643], [4.321, 5.8, 7.146], [2.339, 8.615, 14.053], [3.081, 9.305, 11.064], [9.192, 9.084, 9.884], [6.364, 3.78, 15.732], [7.489, 5.825, 11.135], [0.946, 1.65, 8.408], [9.353, 7.565, 9.173], [2.76, 8.645, 8.177], [5.932, 1.313, 9.646], [4.103, 2.031, 12.613], [8.089, 6.135, 5.54], [7.242, 4.876, 6.187], [6.177, 9.766, 17.483], [4.314, 1.531, 9.758], [1.309, 9.675, 14.776], [6.336, 0.711, 5.284], [3.902, 7.943, 10.713], [3.452, 5.305, 10.738], [6.229, 2.314, 7.323], [7.651, 4.252, 11.281], [2.339, 4.315, 12.758], [0.662, 1.818, 6.797], [0.393, 9.435, 6.19], [3.767, 2.085, 8.258], [6.037, 2.273, 5.726], [2.039, 2.406, 6.221], [8.977, 3.139, 7.995], [6.831, 1.205, 8.324], [9.429, 10.155, 11.109], [0.237, 0.528, 5.891], [6.647, 10.227, 7.703], [4.456, 2.57, 5.585], [3.451, 2.866, 6.84], [5.398, 0.697, 17.086], [1.895, 8.942, 5.748], [2.029, 4.635, 11.191], [9.952, 2.892, 6.712], [6.951, 3.549, 5.214], [3.434, 4.455, 7.123], [9.718, 8.455, 5.597], [8.378, 7.651, 6.132], [4.152, 2.53, 11.043], [1.583, 3.149, 10.547], [3.227, 8.516, 6.603], [8.005, 0.356, 11.628], [0.82, 5.645, 11.08], [9.994, 9.337, 12.383], [3.613, 6.975, 6.276], [4.778, 3.114, 13.712], [5.102, 0.752, 12.704], [6.135, 9.835, 6.206], [8.589, 6.5, 10.111], [0.512, 7.299, 9.042], [5.96, 6.281, 10.781], [0.296, 9.447, 7.803], [5.799, 5.492, 6.58], [5.968, 2.553, 14.713], [1.58, 9.282, 10.36], [1.439, 0.227, 22.256], [5.273, 8.981, 21.777], [7.752, 9.718, 14.387], [0.07, 0.23, 23.729], [6.394, 5.366, 17.948], [9.276, 1.976, 23.356], [1.438, 7.227, 22.255], [9.276, 8.975, 23.359], [2.945, 9.346, 12.69], [8.984, 1.706, 18.544], [1.007, 6.77, 16.111], [5.397, 1.222, 15.547], [5.319, 7.23, 23.735], [1.048, 3.876, 16.826], [8.13, 0.226, 23.784], [0.404, 5.492, 19.629], [2.55, 1.977, 21.972], [5.21, 5.478, 19.565], [3.997, 4.048, 19.263], [3.933, 0.728, 17.764], [0.071, 7.23, 23.73], [8.13, 3.727, 23.783], [4.023, 8.975, 23.36], [6.687, 7.227, 22.261], [6.527, 7.278, 20.133], [0.023, 5.482, 21.772], [2.635, 7.173, 17.191], [7.798, 1.977, 21.973], [3.282, 8.12, 15.323], [10.106, 4.055, 13.253], [0.113, 2.196, 19.678], [1.438, 3.727, 22.255], [0.272, 8.854, 19.51], [8.13, 7.226, 23.786], [5.319, 0.229, 23.734], [7.799, 5.478, 21.972], [8.886, 9.396, 19.124], [8.205, 0.071, 17.803], [7.801, 8.976, 21.973], [5.319, 3.729, 23.735], [4.022, 5.476, 23.361], [10.099, 1.356, 13.577], [1.002, 2.092, 15.693], [4.023, 1.976, 23.362], [7.31, 7.604, 14.081], [1.617, 8.88, 17.931], [0.024, 8.981, 21.772], [5.272, 5.482, 21.778], [1.286, 7.255, 20.211], [0.07, 3.728, 23.728], [2.878, 3.728, 23.783], [7.458, 6.805, 16.045], [9.395, 7.626, 14.6], [9.83, 10.047, 14.337], [6.502, 3.757, 20.067], [6.688, 0.226, 22.262], [1.326, 3.738, 20.25], [4.175, 7.427, 18.831], [6.418, 1.752, 17.854], [2.878, 0.226, 23.784], [9.585, 6.646, 16.501], [0.023, 1.982, 21.77], [2.552, 8.977, 21.969], [0.935, 0.251, 20.004], [9.275, 5.477, 23.357], [6.687, 3.727, 22.261], [5.272, 1.982, 21.777], [1.16, 2.823, 13.836], [9.516, 4.055, 19.348], [2.877, 7.226, 23.782], [5.542, 8.815, 19.547], [2.55, 5.477, 21.971], [9.875, 6.98, 18.472], [5.667, 6.264, 14.327], [6.161, 0.144, 20.109], [10.355, 6.255, 12.835], [8.641, 2.666, 12.337], [9.657, 4.635, 16.63], [1.75, 5.374, 18.096], [4.122, 5.844, 16.418], [3.395, 5.71, 14.195], [5.932, 5.612, 16.091], [2.041, 4.284, 15.205], [9.617, 10.306, 16.443], [4.883, 2.149, 19.625], [7.206, 2.0, 13.843], [8.034, 6.493, 12.567], [6.21, 8.712, 12.729], [1.69, 0.398, 16.893], [1.822, 7.172, 13.467], [1.321, 2.266, 18.1], [7.761, 3.624, 18.178], [6.684, 10.386, 12.93]]}, "structure_after_r2SCAN": {"cell_angstrom": [10.5, 10.5, 29.0], "elements": "O O Si Si O O O O O Si O O O Si Si Si O O Si O Si O O Si O Si O Si O O O O O O O Si Si O Si O Si Si Si O O O Si Si O Si O O O O Si O O Si O O O O O O Si O O O O O Si O Hf O O O O Hf Hf Hf O O O O O Hf O Hf O Hf O O O O Hf Hf O O Hf O O O Hf Hf Hf O O O O Hf O O Hf O O Hf Hf O O O O O O O O Hf O Hf O O O O Hf O O O Hf Hf O Hf O O Hf O O O O Tb Tb O O O Tb Ti O O Tb O O O Tb O O Tb Ti", "tags": "010111000101001111101011001110110110000000100001010000011011101101010011221212221111212121112222121211121222112221121122122111121112122122211212111111111111111111111", "positions_angstrom": [[4.548, 9.423, 6.256], [9.812, 3.439, 9.361], [1.286, 8.733, 8.865], [0.436, 2.313, 9.774], [2.608, 1.719, 13.086], [3.711, 0.118, 10.233], [8.358, 1.677, 8.426], [8.595, 7.397, 7.719], [8.01, 4.345, 7.531], [4.435, 6.514, 10.233], [7.079, 8.586, 5.766], [10.225, 1.125, 10.67], [4.397, 6.359, 8.643], [4.321, 5.8, 7.146], [2.315, 8.677, 13.968], [3.08, 9.336, 11.028], [9.179, 9.106, 9.82], [6.376, 3.861, 15.603], [7.464, 5.857, 11.098], [0.946, 1.65, 8.408], [9.359, 7.579, 9.159], [2.76, 8.645, 8.177], [5.937, 1.331, 9.647], [4.075, 2.075, 12.567], [8.089, 6.135, 5.54], [7.242, 4.876, 6.187], [6.16, 9.834, 17.317], [4.318, 1.545, 9.74], [1.285, 9.737, 14.684], [6.336, 0.711, 5.284], [3.871, 7.96, 10.691], [3.476, 5.318, 10.748], [6.229, 2.314, 7.323], [7.577, 4.282, 11.164], [2.28, 4.349, 12.7], [0.662, 1.818, 6.797], [0.393, 9.435, 6.19], [3.767, 2.085, 8.258], [6.037, 2.273, 5.726], [2.039, 2.406, 6.221], [8.977, 3.139, 7.995], [6.831, 1.205, 8.324], [9.412, 10.172, 11.046], [0.237, 0.528, 5.891], [6.647, 10.227, 7.703], [4.456, 2.57, 5.585], [3.451, 2.866, 6.84], [5.399, 0.77, 16.931], [1.895, 8.942, 5.748], [2.03, 4.649, 11.131], [9.952, 2.892, 6.712], [6.951, 3.549, 5.214], [3.434, 4.455, 7.123], [9.718, 8.455, 5.597], [8.378, 7.651, 6.132], [4.123, 2.563, 10.996], [1.586, 3.15, 10.522], [3.227, 8.516, 6.603], [7.989, 0.388, 11.516], [0.83, 5.655, 10.961], [9.952, 9.333, 12.311], [3.613, 6.975, 6.276], [4.76, 3.198, 13.608], [5.074, 0.803, 12.639], [6.135, 9.835, 6.206], [8.612, 6.531, 10.125], [0.512, 7.299, 9.042], [5.959, 6.366, 10.754], [0.296, 9.447, 7.803], [5.799, 5.492, 6.58], [5.97, 2.639, 14.585], [1.571, 9.312, 10.346], [1.441, 0.343, 22.079], [5.276, 9.097, 21.6], [7.696, 9.805, 14.291], [0.073, 0.347, 23.552], [6.406, 5.474, 17.783], [9.278, 2.093, 23.179], [1.44, 7.343, 22.078], [9.278, 9.092, 23.182], [2.966, 9.422, 12.646], [9.003, 1.789, 18.379], [1.003, 6.771, 15.939], [5.382, 1.311, 15.403], [5.321, 7.346, 23.558], [0.987, 3.962, 16.693], [8.133, 0.343, 23.607], [0.404, 5.598, 19.471], [2.553, 2.093, 21.795], [5.237, 5.589, 19.397], [4.005, 4.186, 19.102], [3.936, 0.813, 17.614], [0.074, 7.346, 23.552], [8.133, 3.844, 23.606], [4.026, 9.092, 23.183], [6.69, 7.343, 22.084], [6.535, 7.397, 19.959], [0.026, 5.599, 21.595], [2.61, 7.234, 17.07], [7.801, 2.094, 21.796], [3.257, 8.176, 15.224], [10.083, 4.091, 13.107], [0.125, 2.301, 19.505], [1.441, 3.843, 22.078], [0.259, 8.953, 19.343], [8.132, 7.342, 23.609], [5.322, 0.345, 23.556], [7.802, 5.594, 21.795], [8.861, 9.482, 19.001], [8.177, 0.156, 17.692], [7.804, 9.093, 21.796], [5.322, 3.845, 23.558], [4.025, 5.593, 23.184], [10.079, 1.371, 13.458], [0.821, 2.173, 15.606], [4.026, 2.092, 23.185], [7.285, 7.687, 13.976], [1.594, 8.956, 17.759], [0.026, 9.098, 21.595], [5.275, 5.598, 21.601], [1.291, 7.367, 20.037], [0.073, 3.845, 23.55], [2.88, 3.844, 23.606], [7.447, 6.885, 15.909], [9.376, 7.759, 14.488], [9.796, 10.075, 14.258], [6.516, 3.869, 19.879], [6.69, 0.342, 22.084], [1.322, 3.853, 20.083], [4.178, 7.528, 18.671], [6.429, 1.822, 17.685], [2.881, 0.343, 23.607], [9.576, 6.752, 16.353], [0.026, 2.098, 21.593], [2.554, 9.094, 21.792], [0.945, 0.35, 19.815], [9.277, 5.593, 23.18], [6.689, 3.844, 22.084], [5.274, 2.099, 21.6], [1.098, 2.849, 13.748], [9.548, 4.146, 19.125], [2.88, 7.343, 23.605], [5.537, 8.921, 19.388], [2.553, 5.594, 21.794], [9.877, 7.089, 18.309], [5.63, 6.374, 14.207], [6.201, 0.249, 19.927], [10.341, 6.305, 12.706], [8.624, 2.696, 12.181], [9.591, 4.746, 16.456], [1.74, 5.462, 17.954], [4.106, 5.904, 16.292], [3.361, 5.764, 14.088], [5.91, 5.698, 15.952], [2.059, 4.274, 15.118], [9.585, 10.339, 16.342], [4.893, 2.276, 19.443], [7.198, 2.084, 13.712], [8.004, 6.487, 12.539], [6.219, 8.77, 12.58], [1.709, 0.496, 16.777], [1.796, 7.253, 13.342], [1.367, 2.377, 17.966], [7.781, 3.72, 17.932], [6.667, 10.443, 12.819]]}, "notes_on_the_results": {"known_limit": "Where our DFT code holds a lanthanide's 4f shell in the core, it uses pslibrary's PAW files with an added f projector. That projector was set by agreement with VASP, so a repeat in VASP isn't wholly independent. "}, "run_times": ["melt and quench of 2 cells with the learned potential PET-MAD, 64 runs (165 atoms): 2,053 to 5,616 s each on 4 vCPUs (AMD EPYC, Intel Xeon).", "r²SCAN relaxation in our DFT code, 128 runs (165 atoms): 130 to 933 s each on 16 vCPUs (AMD EPYC, Intel Xeon).", "HSE06 single point in our DFT code, 4 runs (165 atoms): 661 to 766 s each on 16 vCPUs (AMD EPYC)."]}